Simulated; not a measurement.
{"formula": "TaRh6Sn", "space_group": "P4/mmm", "property": "optical response and colour of a metal", "method": {"name": "r²SCAN", "program": "dft", "known_error": "In our tests on 21 metals, its reflectance near 633 nm missed the measured one by 4 percentage points in the median, but by 19 to 28 in copper, TiN and AuAl₂, and in an earlier test by 38 in VN."}, "notes": ["The spectrum is that of independent particles, without local fields or spin–orbit coupling. The free electrons' damping isn't calculated, but taken as 0.1 eV. The transitions between bands are smeared by 0.1 eV, and their lifetimes, which would smooth peaks and dips, are left out.", "A reflectance is a flat surface's at normal incidence, and the colour is that of its mirror reflection in daylight. They and ε are means over polarisations. The film is free-standing and has that mean ε, and the sunlight is AM1.5G. The sphere is far smaller than the wavelength, and a value for a range is a mean over photon energy. The dip is the lowest clear local minimum from 390 to 750 nm, and its place is only rough.", "The lowest plasmon is taken as the first energy at which ε₁ rises through zero with an ε₂ under 2, or under 5 if that zero is sharp. The strongest peak of energy loss can lie far higher. Over 8 eV ε₁ often grazes zero, so the plasmon can be many eV wide, and another zero could have counted. Its energy hasn't been tested against measurement."], "values": {"unscreened_plasma_energy_of_free_electrons_eV": 4.64, "least_unscreened_plasma_energy_over_polarisations_eV": 4.03, "polarisation_of_plasmon_and_onset": "across c", "lowest_plasmon_eV": 23.75, "interband_onset_eV": null, "reflectance_percent": {"450 nm": 63, "550 nm": 62, "633 nm": 59, "650 nm": 59}, "permittivity_at_633_nm": {"ε1": 4.9, "ε2": 32}, "dip_in_reflectance": {"wavelength_nm": 630, "reflectance_percent": 59}, "interband_ε2": {"0.5 eV": 59, "0.75 eV": 47, "1 eV": 51, "1.25 eV": 46, "1.5 eV": 42, "2 eV": 32, "3 eV": 24, "5 eV": 8.2}, "colour_CIELAB": {"L*": 83, "a*": -3, "b*": -1, "C*": 3}, "sunlight_absorbed_by_an_opaque_piece_percent": 36, "daylight_through_a_10_nm_film_percent": 11, "width_of_hyperbolic_range_eV": 0.0, "absorption_of_a_small_sphere_in_water_um2_per_um3": {"400 to 700 nm": 8.8, "700 to 1350 nm": 3.3}, "mean_interband_ε2_from_800_to_2500_nm": 48}, "structure": {"cell": {"a": 3.896, "c": 7.789}, "sites": [["Ta", "1a", 0, 0, 0], ["Rh", "1c", 0.5, 0.5, 0], ["Rh", "1d", 0.5, 0.5, 0.5], ["Rh", "4i", 0, 0.5, 0.2418], ["Sn", "1b", 0, 0, 0.5]], "relaxed_in": "r²SCAN", "starting_structure": "a guess, made by putting other elements into another crystal's structure, and relaxing or resizing it with learned potentials"}, "ground_state": {"method": "r²SCAN", "program": "dft", "energy_above_hull_meV_per_atom": 0, "magnetic_order": "none"}, "notes_on_the_results": {"notes": ["The free electrons' plasma energy is 4.64 eV (4.9 across c and 4.0 along c). The plasmon is given for light polarised across c, where the crystal conducts best. That polarisation's ε₁ first rises through zero at 0.79 eV, but with an ε₂ of 43 that is too damped to count as a plasmon. The lowest zero that is sharp, or has little loss, is the plasmon at 23.75 eV.", "For light polarised across c, the ε₂ of the transitions between bands is already over 1 at 0.3 eV, the lowest energy that is looked at, so no onset is given. A clear window, in which it stays under 1 just above the plasmon, is looked for only where the plasmon lies under 5 eV.", "The absorption of a small sphere of it in water has no strong, clear peak between 0.5 and 5 eV, but rises to 60 μm² per μm³ by 5 eV. The sphere's plasmon needs ε₁ near −3.5 and a small ε₂.", "From 1.05 eV to 1.59 eV, ε₁ is negative for one polarisation and positive for another, and that is the widest of several such stretches. But to count as hyperbolic it has to be larger in size than ε₂ in both, and no such range is 0.05 eV wide. Within that stretch it comes nearest at 1.20 eV, where ε is 8.2 + 48i across c and −6.5 + 52i along c."]}, "run_times": {"this_property": ["r²SCAN single point with independent-particle optics (8 atoms, 486 k-points, 138 bands, k·p interpolation between the k-points): 1.8 min on 4 vCPUs (AMD EPYC)."]}}